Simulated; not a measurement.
{"formula": "KSrVCl6", "space_group": "P-31c", "property": "relaxed structure and formation energy", "method": {"name": "r²SCAN+U+rVV10 (U = 1 eV on V)", "program": "dft", "known_error": "On oxides and halides with a U in our tests, it missed measured formation enthalpies by 0.03 eV per atom and volumes by 2% on average. Its competing phases and elements may have used any of our builds. Put on one zero, their energies agreed within 0.13 meV per atom in nine of ten, but about one magnetic run in fifty ended in another state."}, "notes": ["A learned potential took the relaxation's first steps, and DFT finished it. No distortion of lower symmetry was looked for, except any that an order of spins or orbitals brings, so the crystal may be unstable against one.", "The hull is built from a list of measured and predicted phases of these elements, in the same method. Most of those were relaxed by a learned potential and then loosely by DFT, which in a few left the potential's cell as it was.", "The energies of the metals with a U, and of O₂, F₂ and Cl₂, each have a shift that is fitted to measured formation enthalpies.", "The formation energy is relative to bcc K, fcc Sr (ferromagnetic in r²SCAN+rVV10, unlike the real metal; the moments lower that metal by about 8 meV per Sr atom), V's fitted energy and Cl₂'s fitted energy.", "Our list of phases has no other structure of this formula, so none was compared.", "In our tests on five chlorides and bromides, the gap in r²SCAN with a U was up to 1.5 eV too narrow.", "r²SCAN+U+rVV10 can choose the wrong magnetic order, or give one to a crystal that really has none."], "caution": "Some of these results are doubtful; see the notes after them.", "structure": {"cell": {"a": 7.02, "c": 12.213}, "sites": [["K", "2b", 0, 0, 0], ["Sr", "2c", "1/3", "2/3", 0.25], ["V", "2d", "2/3", "1/3", 0.25], ["Cl", "12i", 0.0515, 0.3911, 0.636]], "relaxed_in": "r²SCAN+U+rVV10 (U = 1 eV on V)", "before_relaxation": {"source": "a calculated one from the Alexandria database", "space_group": "P-31c", "cell": {"a": 7.048, "c": 13.092}, "sites": [["K", "2b", 0, 0, 0], ["Sr", "2c", "1/3", "2/3", 0.25], ["V", "2d", "2/3", "1/3", 0.25], ["Cl", "12i", 0.0529, 0.393, 0.6423]]}}, "values": {"formation_energy_eV_per_atom": -2.085, "energy_above_hull_meV_per_atom": 49, "band_gap_eV": 1.6, "gap_is_direct": false, "least_direct_gap_eV": 1.66, "density_g_per_cm3": 2.49, "volume_Å3_per_atom": 28.96, "magnetic_order": "ferromagnetic", "kind_of_order_is_decided_in_this_method": false, "net_moment_μB_per_formula_unit": 2.0, "dimensions_of_bonding": 3, "is_polar": false, "nearest_neighbours_Å": {"V–Cl": 2.4, "Sr–Cl": 2.88, "K–Cl": 3.07}, "neighbours": {"K": "6 Cl at 3.07 Å [KCl₆ octahedron, angles 86 to 94°]", "Sr": "6 Cl at 2.88 Å [SrCl₆ octahedron, angles 71 to 99°]", "V": "6 Cl at 2.40 Å [VCl₆ octahedron]", "Cl": "1 V at 2.40 Å, 1 Sr at 2.88 Å and 1 K at 3.07 Å"}, "lowest_mixture_of_other_formulas": [{"formula": "K3VCl6", "space_group": "P2_1/c", "share_of_atoms": 0.37, "formation_energy_eV_per_atom": -1.991, "structure_is_by_analogy": true}, {"formula": "SrCl2", "space_group": "Pnma", "share_of_atoms": 0.333, "formation_energy_eV_per_atom": -2.857, "structure_is_by_analogy": true}, {"formula": "VCl3", "space_group": "P-1", "share_of_atoms": 0.296, "formation_energy_eV_per_atom": -1.498, "structure_is_from": "the Materials Project"}], "energy_above_that_mixture_meV_per_atom": 49}, "notes_on_the_results": {"notes": ["Through its 6 Cl, Sr shares edges with 3 V. Through its 6 Cl, V shares edges with 3 Sr. That count leaves out K.", "The SrCl₂ in the mixture lies 9 meV per atom below a measured form, which is in space group Fm-3m (COD 1541509).", "The magnetic order is undecided, since the lowest states are too close to rank with confidence. The spins lie 7.0 Å or more apart and hardly couple, so they would be paramagnetic at all but the lowest temperatures.", "The gap depends on the order: in r²SCAN+U+rVV10 and on the same k-points, another state, with opposed spins and no net moment, has a gap that is 0.09 eV wider.", "Occupations of the d shells' natural orbitals, out of 1 for each spin, with U = 1 eV on V: V, majority 0.99 × 2, 0.28 × 2, 0.13 and minority 0.23 × 2, 0.09, 0.07 × 2.", "The electrons with a U may settle in several states, and this is the lowest that a search found in this cell.", "The band gap is indirect, from M to Γ. Both edges of the gap belong to the majority spin. The least direct gap within one spin lies at Γ."]}, "run_times": {"relaxation_and_ground_state": ["The learned potential PET-OMat, first guess at the structure, which DFT may not use (18 atoms): 13 s on 4 vCPUs (AMD EPYC).", "r²SCAN+U+rVV10 single point, 6 runs (18 atoms, spin-polarised): from 15 s (12 k-points, light settings) to 32 s (32 k-points) on 4 vCPUs (Intel Xeon), summing to 2.2 min.", "r²SCAN+U+rVV10 single point, 7 runs (spin-polarised): from 12 s (36 atoms, 16 k-points, light settings) to 98 s (36 atoms, 54 k-points) on 16 vCPUs, summing to 4.0 min.", "r²SCAN+U+rVV10 search for the lowest filling of the orbitals, 2 runs (18 atoms, spin-polarised, light settings): 33 s (2×2×2 k-mesh) and 2.3 min (12 k-points) on 4 vCPUs (Intel Xeon).", "r²SCAN+U+rVV10 relaxation, 2 runs (18 atoms, 32 k-points, spin-polarised): 10 s (6 steps) and 21 s (2 steps) on 16 vCPUs.", "r²SCAN+U+rVV10 single point (18 atoms, 32 k-points, light settings): 39 s on 4 vCPUs (Intel Xeon).", "r²SCAN+U+rVV10 single point with band energies, 2 runs (18 atoms, 108 k-points, spin-polarised): 22 s (bands at 9 k-points) and 27 s (bands at 24 k-points) on 16 vCPUs (Intel Xeon).", "Together these used 1.8 vCPU-hours."]}}